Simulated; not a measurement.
{"formula": "SrAu2O4", "space_group": "I4_1/a", "property": "surface energy and band edges", "of": {"face": "(1 1 0)", "termination": "half a plane of Au, with O at 0.53 Å beneath it as cut"}, "method": {"name": "r²SCAN on a slab, with HSE06 for the band edges that are marked so", "program": "dft", "known_error": "In our tests on ten faces, ionisation energies were on average 0.4 eV off in HSE06 and 0.8 in r²SCAN, and up to 1.1 and 1.7 too low (MgO), and seven faces' affinities 0.3 and 0.4 eV off on average, and up to 0.9 and 1.2; the surface energy is untested."}, "notes": ["The band edges are the crystal's own, and leave out the face's states in the gap.", "The cut leaves half of one plane on each side, and a face that ends in a whole plane can have very different values.", "The slab is bare and stoichiometric. A learned potential (PET-OMat) chose its cut and starting positions, from which r²SCAN relaxed it, with its middle held. A reconstruction may have been missed.", "The remaining notes are on the crystal's structure and ground state.", "In our tests on compounds of Rh, Ir, Pd, Pt or Au with oxygen or a halogen, the gap in r²SCAN was typically 30 to 50% narrower than HSE06's, which may itself be too wide.", "With spin–orbit coupling a gap in r²SCAN is usually too narrow, so it needn't be nearer the real one than the gap without."], "caution": "Some of these results are doubtful; see the notes after them.", "values": {"surface_energy_J_per_m2": 1.43, "ionisation_energy_eV": 6.48, "electron_affinity_eV": 4.53, "ionisation_energy_hse06_eV": 7.45, "electron_affinity_hse06_eV": 4.2, "gap_at_face_eV": 1.21, "filled_surface_states_above_valence_top_eV": 0.74, "tensile_surface_stress_averaged_over_directions_N_per_m": 1.6, "outer_atoms_move_out_from_slab_middle_A": {"Au": -0.59}}, "structure": {"origin_choice": 2, "cell": {"a": 6.213, "c": 10.188}, "sites": [["Sr", "4a", 0, 0.25, 0.125], ["Au", "8d", 0, 0, 0.5], ["O", "16f", 0.151, 0.4692, 0.3268]], "relaxed_in": "r²SCAN", "starting_structure": "a measured one from the Crystallography Open Database", "slab": {"atoms": 140, "thickness_A": 22.0, "surface_cell": {"a": 6.73, "b": 13.45, "gamma": 81.5}}}, "ground_state": {"method": "r²SCAN", "program": "dft", "energy_above_hull_meV_per_atom": 0, "magnetic_order": "none"}, "notes_on_the_results": {"notes": ["Relaxing forms new O–O bonds of 1.42 Å.", "It moves O atoms by up to 2.0 Å, so the values are of a face that has rearranged, and may no longer end as it was cut.", "The cut breaks 8.9 Au–O (2.01 Å) and 8.9 Sr–O (2.61 to 2.64 Å) bonds per nm², for the two new faces together.", "The values leave out spin–orbit coupling, which takes the crystal's gap from 1.95 to 1.84 eV, and can move both band edges.", "Another cut of this face, which the learned potential puts about as low or lower, wasn't calculated to the end or failed a check."]}, "run_times": {"this_property": ["The learned potential PET-OMat, first guess at the structure, which DFT may not use (14 atoms): 11 s on 4 vCPUs (Intel Xeon).", "The learned potential PET-OMat, screening and relaxations of candidate slabs, 3 runs (at most 128 atoms): from 90 s (1 face) to 8.6 min (12 faces) on 16 vCPUs (AMD EPYC), summing to 12 min.", "r²SCAN single point, 24 runs: from 7 s (28 atoms, 36 k-points) to 7.4 min (168 atoms, 25 k-points, cell with vacuum) on 16 vCPUs (AMD EPYC), summing to 55 min.", "r²SCAN single point, 3 runs (14 atoms): from 10 s to 17 s (both of those: 54 k-points) on 4 vCPUs (AMD EPYC), summing to 39 s.", "r²SCAN relaxation in a fixed cell, 11 runs (cell with vacuum): from 43 s (56 atoms, 6 k-points, 6 steps) to 6.9 min (168 atoms, 12 k-points, 6 steps) on 16 vCPUs (AMD EPYC), summing to 34 min.", "r²SCAN single point with band energies, 3 runs (cell with vacuum): from 3.3 min (140 atoms, 6 k-points, bands at 17 k-points) to 10 min (168 atoms, 25 k-points, bands at 14 k-points) on 16 vCPUs (AMD EPYC), summing to 20 min.", "r²SCAN single point with band energies, 2 runs (14 atoms, bands at 1 k-point): 7 s (32 k-points) and 8 s (4×4×4 k-mesh) on 4 vCPUs (AMD EPYC).", "HSE06 single point with band energies (14 atoms, 4×4×4 k-mesh, bands at 2 k-points): 24 s on 16 vCPUs (AMD EPYC).", "HSE06 single point, 2 runs (cell with vacuum): 39 min (84 atoms, 2 k-points) and 77 min (56 atoms, 6 k-points) on 16 vCPUs (AMD EPYC).", "HSE06 single point (112 atoms, 4 k-points, cell with vacuum): 2.3 h on 32 vCPUs (AMD EPYC).", "HSE06 single point, unfinished (56 atoms, 8 k-points, cell with vacuum): 6.3 h on 16 vCPUs (AMD EPYC).", "Together these used 238 vCPU-hours.", "These runs were for 6 cuts of its faces together."]}}